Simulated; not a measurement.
{"formula": "Ca2Au7Zn", "space_group": "P-4m2", "property": "Bader charges", "method": {"name": "r²SCAN, with Bader's analysis of the density", "program": "our DFT code", "known_error": "In our tests on over 100 crystals, our DFT code's and VASP's mean charges of an element differed by 0.01 e in the median, and by about 0.3 e at most, in perchlorates, where our DFT code's match a calculation with all the electrons."}, "notes": ["Sites are numbered by element in the order of the structure's list, and are given only where an element's atoms differ by 0.05 e or more.", "A Bader charge is not an oxidation state: in a salt it's usually smaller, and in an alloy it also counts how the atoms share the space.", "Our own script averages the atoms' charges, and gives any maximum of the density on a bond between two like atoms of a non-metal or metalloid to those atoms.", "Electrons between the atoms, as in an electride, count as an atom's unless the density has a maximum there.", "The values leave out spin–orbit coupling."], "values": {"mean_charges_e": {"Ca": 1.48, "Au": -0.5, "Zn": 0.56}, "charges_of_unlike_sites_e": {"Au1": -0.16, "Au2": -0.16, "Au3": -0.45, "Au4": -0.75, "Au5": -0.62}, "mean_basin_volumes_Å3": {"Ca": 13.8, "Au": 23.8, "Zn": 13.9}}, "structure": {"cell": {"a": 3.956, "c": 13.3}, "sites": [["Ca", "2g", 0, 0.5, 0.2494], ["Au", "1a", 0, 0, 0], ["Au", "1b", 0.5, 0.5, 0], ["Au", "1c", 0.5, 0.5, 0.5], ["Au", "2g", 0, 0.5, 0.6452], ["Au", "2g", 0, 0.5, 0.8469], ["Zn", "1d", 0, 0, 0.5]], "relaxed_in": "r²SCAN", "starting_structure": "a calculated one from the Alexandria database"}, "ground_state": {"method": "r²SCAN", "program": "our DFT code", "energy_above_hull_meV_per_atom": 72, "magnetic_order": "none"}, "run_times": {"this_property": ["Our DFT code, r²SCAN single point with Bader charges (10 atoms, 486 k-points): 28 s on 4 vCPUs (AMD EPYC)."]}}